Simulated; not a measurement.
{"formula": "KMgBi", "space_group": "P4/nmm", "property": "spin–orbit splittings at the band edges", "method": {"name": "r²SCAN with spin–orbit coupling", "program": "dft", "known_error": "In our tests on 11 semiconductors with no atom heavier than tellurium, r²SCAN's split-off energies were typically 5% under the measured ones (in Carrier and Wei, arXiv:cond-mat/0403409), while its gaps are usually too narrow, and its spin splittings have had only one test against measurement (Sakano et al., arXiv:1205.3005)."}, "notes": ["The bands, and so the gap, were made self-consistent with spin–orbit coupling, with no atom moved.", "The crystal has an inversion, which with time reversal keeps every level twofold, so no band's spins are split.", "The remaining notes are on the crystal's structure and ground state.", "The ground state's two gaps alone don't show whether spin–orbit coupling has inverted the bands.", "Without spin–orbit coupling, the gap in r²SCAN+rVV10 of a compound of Pb, Bi or Po can be far wider than the real one, as it is in PbTe and Bi₂Te₃.", "With spin–orbit coupling a gap in r²SCAN+rVV10 is usually too narrow, unless the bands are inverted, so it needn't be nearer the real one than the gap without."], "caution": "Some of these results are doubtful; see the notes after them.", "structure": {"origin_choice": 2, "cell": {"a": 4.871, "c": 8.343}, "sites": [["K", "2c", 0.25, 0.25, 0.3505], ["Mg", "2a", 0.75, 0.25, 0], ["Bi", "2c", 0.25, 0.25, 0.7933]], "relaxed_in": "r²SCAN+rVV10", "starting_structure": "a calculated one from the Materials Project"}, "values": {"r²SCAN_gap_without_the_coupling_eV": 1.03, "r²SCAN_gap_with_the_coupling_eV": 0.49, "valence_top_at": "Z", "conduction_bottom_at": "Γ", "valence_spin_splitting_meV": 0, "valence_spin_splitting_coefficient_α_eV_Å": 0, "conduction_spin_splitting_meV": 0, "conduction_spin_splitting_coefficient_α_eV_Å": 0}, "measured": ["The measured band gap is about 0.02 eV, at 5.2 K, by scanning tunnelling spectroscopy, on a single crystal, taken here to be of the form with space group P4/nmm (Liu et al., arXiv:2106.10250, 2021).", "A measured gap includes the effects of vibrations and of spin–orbit coupling, which usually narrow it, and an optical one is lower again by the exciton's binding. Where the gap is indirect, a value that isn't said to be direct or indirect may be the lowest direct gap.", "Measured: band gap 0.02 eV (single crystal, 5.2 K, scanning tunnelling spectroscopy)."], "ground_state": {"method": "r²SCAN+rVV10", "program": "dft", "energy_above_hull_meV_per_atom": 0, "magnetic_order": "none"}, "notes_on_the_results": {"notes": ["In so narrow a gap the coupling may have inverted the bands, which this calculation doesn't check.", "Without the coupling, neither edge is a threefold level that lies clear of the other bands, so no split-off energy is given."]}, "run_times": {"this_property": ["r²SCAN single point, 2 runs (6 atoms): 6 s (75 k-points) and 6 s (192 k-points) on 4 vCPUs (AMD EPYC).", "r²SCAN single point with band energies, 3 runs (6 atoms, 75 k-points): from 5 s (bands at 12 k-points) to 10 s (bands at 59 k-points) on 4 vCPUs (AMD EPYC), summing to 21 s.", "r²SCAN+SOC single point with band energies (6 atoms, 75 k-points, with a search for the band edges over many further k-points): 6 s on 16 vCPUs (AMD EPYC).", "Together these used 3.8 vCPU-minutes."]}}